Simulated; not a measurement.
{"film": "Mo", "face": "Mo(110)", "precursor": "MoO2(acac)2", "co_reactants": ["(CH3)2NNH2"], "abbreviations": {"Hacac": "acetylacetone (enol), C5H8O2", "acac": "acetylacetonate, C5H7O2"}, "about": "A calculated cycle of thermal atomic layer deposition (ALD), in growth on one face of the film itself, so it says nothing of nucleation on another material. Its values are calculated, and use a measurement only where they say so. The precursor and the process may never have been tried, and volatility wasn't calculated. * marks an adsorbed species, (g) a gas and (s) a solid. Formulas show which atoms are joined, and no multiple bonds.", "caveat": "In rev-vdW-DF2's tests of this slab with Cl, CO and an adatom, a finer k-mesh than the energies' moved an energy of adsorption by up to 0.03 eV (1.5%), a wider cell (where the site was the same) by 0.02 eV (0.8%), and more held layers by 0.02 eV (0.9%), where the percentages are of those energies' mean size.", "series": ["Thermal ALD on Mo(110) with (CH3)2NNH2, in which the metal's precursor changes", "Thermal ALD on Mo(110) from MoO2(acac)2, in which the co-reactant changes", "Thermal ALD from MoO2(acac)2 and (CH3)2NNH2, in which the film or its face changes"], "conditions": "MoO2(acac)2 at 10 Pa for 2 s, then (CH3)2NNH2 at 100 Pa for 10 s, each followed by 5 s in vacuum.", "method": {"slab": "The slab was cut from the crystal at rev-vdW-DF2's lattice (a = 3.149 Å), and is 6.7 Å thick, with its lowest 50% of atoms held.", "dft": "Plane-wave PAW DFT in our DFT code. Each adsorbed fragment and each step was calculated alone on a slab about 11 to 14 Å wide. Learned potentials proposed poses and paths, and rev-vdW-DF2 gave the structures and the adsorbates' harmonic vibrations. r²SCAN+rVV10, optB88-vdW and RPBE are single points on those. optB88-vdW is close kin to rev-vdW-DF2, so their agreement shows little. RPBE has no dispersion, and can leave a molecule unbound on those structures, which acts as a false barrier to its landing, so its kinetics means little for bulky precursors.", "network": "The steps were listed by rule: the loss of each ligand, the scissions of small fragments, chosen transfers of H and of ligands, and the ways to volatile products. A step outside that list may be faster. A metal complex or silane that any of our cycles doses is taken only in the pose in which it lands, even where a step makes it on the face. Some have a form that is lower by 0.2 to about 2 eV, so such a step can be far too slow. A larger ligand breaks down only by the one or two routes that a rough search with the learned potential PET-MAD found easiest, and takes H in one order. That choice matters: for one Ru precursor, adding other cycles' carbon fragments cut the growth 7 to 600 times, and the precursor's own deposition thousands of times.", "rates": "Harmonic transition-state theory, on the adsorbates' own modes less a saddle's lowest, with those under 50 cm⁻¹ raised to that, and ideal gases with their full entropy. There's no tunnelling, and equivalent paths count once. Diffusion and a molecule's landing in its adsorbed state are assumed to have no barrier. An atom joins or leaves a solid, with no barrier, as a bare adatom. On a flat face a lone one usually lies well above the solid, so the last ligand may leave more easily at a real step or island. A metal atom can also do so with one of the face's O, as at a kink, and in a further run with one halogen. Either can give etching, which may or may not be real. Where DFT's layers of a compound film's own elements, or of Al or Zn, gather into islands, atoms also pass straight between those and the solids, which can speed etching as well as growth, though a step's values are a lone adatom's. Other atoms first have to leave theirs.", "simulation": "Our own mean-field rate equations, with 15 sites a nm² and nothing fitted to measurements, ran from the clean face for up to 100 cycles. Residues can go on building up for thousands, so even a growth that isn't marked as still changing may later fall, or stop. By-products never return, one with a metal, Si or B but no C or H leaves no faster than its vapour pressure in that functional allows (where it isn't also a reactant, and the calculated solids and 100 Pa of O2 can make it up; RPBE's is often many powers of ten above the others', and can give false etching), and the face keeps its structure. In a cycle, residues stay on top and block the face, and a solid that their chemical potentials favour is only noted. The precursor was also run by itself, on the steps that all its cycles on this face share, and once more with its metal's carbides, nitrides, oxides and phosphides free to grow and one atomic layer of the film within reach. Any carbon of its own can also become graphite, with no barrier, in a third such run, and in no other. In those three its own O, and its N except on a nitride, are crowded as its other fragments are. No other solid has a surface of its own, so the model can miss the growth of an oxide that ends a real window. The cycles ended sooner only where they repeated exactly, or were very slow to integrate. Any others are marked as still changing if their deposit varied by over 5% plus 0.005 atoms a nm² in the last 30, unless they swing. A swing's mean can depend on the time steps. Bare foreign adatoms that are under 1e-20 a site name no solid, unless the face also holds islands of them, or bare carbon chains.", "crowding": "A fragment's binding weakens as in DFT's layers of it, or of one with the same two or more atoms other than H, and steeply beyond the densest, which a small cell can make too sharp for a large ligand. Any other, and NH3, is raised by the layer's spreading pressure times its van der Waals footprint, and if it's volatile by at most its binding. Any attraction in DFT's layers is left out, unless single atoms gather into islands. A gas with a calculated vapour pressure counts as volatile above 1e-4 Pa, a sharp switch that can itself start or stop the growth. Only this cycle's own layers lend their curves, so another cycle on this face may crowd the same fragment differently. A molecule that may lie on top of the layer takes almost no room, so one that evaporates slowly can pile up past a layer. A metal complex's saddle is raised as its reactants are, and any other by the mean of its two sides. There are no hydrogen bonds between unlike species, so NH3 and H2O are hindered too much. In 5678 of our rev-vdW-DF2 calculations of a fragment or a saddle in a layer of another, made after this rule was chosen, the mean rise was 0.52 eV, and 0.80 eV by this rule, whose mean error was 0.50 eV (77% of the rises' mean size). 40% of those layers were of O, CO, Cl or F, and 75% on pure metals. A full layer can jam, since a step's products need their whole size in it, which can give a false lack of growth. Growth can be very sensitive to those sizes: making one residue 7% smaller cut one cycle's a hundredfold, and giving fragments that differ only in H their own sizes, in place of one, moved some onsets by over 200 K, in several functionals alike. The model also assumes that H crowds only H, that bare metal atoms crowd only each other, that a co-reactant's own O, N, halogen, Si, B, Al or Zn species crowd only each other (but for O beside a halide or oxide precursor), and that all the rest crowd each other. In DFT's layers those groups do crowd each other. The assumption stands in for a real layer's defects and for reactions on top of it, so the groups' amounts can add up to more than a real face holds. One further run has a single group. Where a layer was calculated in two cells, and its lone fragment binds more strongly in the wider one than in the narrower, that gain is left out, as is any smaller repulsion."}, "checks_against_measurements": ["This model missed our pass mark against published processes (70% of each outcome right, and temperatures within 50 K, better than guessing their median and 75% in order). So did an earlier version, whose cases guided its changes. It ran at its own doses, on flat faces, and is fitted to no case, but wasn't built blind to any. Growth counted, self-limited or not, at any temperature that the paper tried, unless one foreign solid stayed favoured. The figures are rev-vdW-DF2's. Its new cases are too few for a pass. Of 6 processes that grew the metal, it grew it in 3, but all of those are just old cases with one more dose. In 6 that grew an oxide or a nitride, it grew no metal, but nothing else either. For 7 precursors, its temperatures of decomposition were a mean 219 K from the published ones (42% of the absolute temperature; +162 K with its sign), or 120 K (23%; +40 K) if their carbon can become graphite, against 85 K for guessing their median. Many of the published ones are only upper bounds, and one is disputed. On the old cases, which are no test of the changes, it grew the metal in 19 of the 24 that did (RPBE in 4, and rev-vdW-DF2 in 2 if every adsorbate crowds every other), and wrongly in 3 of the 11 that didn't. It was off by 78 K (16%; +58 K) in 18 lowest reported temperatures of growth, against 47 K for guessing, and by 267 K (50%; +255 K) in 8 of decomposition, or 126 K (24%; +37 K) with graphite, against 86 K. Temperatures outside 50 to 650 °C count as those ends, and without graphite 9 of the 15 precursors didn't decompose below 650 °C. Most of the processes that grew the metal burn the ligands of Ru, Rh or Ir, and none confirms the model's growth from a chloride, or of a silicide or an aluminide.", "Every one was too far uphill in every method, so the methods' spread doesn't show this error. VASP repeated three of them in all but RPBE, and was a further 0.05 to 0.36 eV uphill (2% to 13% of the error). In rev-vdW-DF2, 93 differences between them of over 0.3 eV (5.1 on average) were 15% off, and 95% had the right sign. So rev-vdW-DF2 missed our pass mark (0.5 eV and 15%). For 3 that burn two precursors' ligands, the mean absolute error was 5.53 eV (8.9% of the mean size) in rev-vdW-DF2, 4.46 (7.1%) in r²SCAN+rVV10, 5.67 (9.1%) in optB88-vdW and 4.88 (7.8%) in RPBE. So rev-vdW-DF2 missed our pass mark (the same).", "Against 15 barriers of small molecules on Ru, Rh, Ir and NiAl, derived from measurements (three are those of functionals that match molecular beams, one of them RPBE), the mean absolute error was 0.41 eV (46% of the mean size) in rev-vdW-DF2, 0.50 (55%) in r²SCAN+rVV10, 0.35 (39%) in optB88-vdW and 0.16 (18%) in RPBE. On average rev-vdW-DF2 put the 7 from the gas 0.56 eV (77%) too low, the 5 splittings on the surface 0.29 eV (31%) too low and the 3 recombinations 0.28 eV (22%) too high. In rev-vdW-DF2, 29 differences between them of over 0.2 eV (0.87 on average) were 58% off, and 86% had the right sign. So rev-vdW-DF2 missed our pass mark (0.2 eV and 25%, with differences under 50% off and 85% right in sign). RPBE met it. Trends between faces are barely tested. No measured case had a halogen, a precursor or a large ligand, or was on Mo or a silicide.", "Against 9 binding energies of H, O and small molecules on Ru, Rh and Ir, derived from measurements, the mean absolute error was 0.33 eV (29% of the mean size) in rev-vdW-DF2, 0.49 (43%) in r²SCAN+rVV10, 0.33 (29%) in optB88-vdW and 0.29 (25%) in RPBE. In rev-vdW-DF2, all of them were too strong. RPBE's error is mostly that of NH₃ and two alkanes, which it binds too weakly or not at all. In rev-vdW-DF2, 7 differences between them of over 0.2 eV (0.61 on average) were 25% off, and 100% had the right sign. So rev-vdW-DF2 missed our pass mark (0.2 eV and 25%, with differences under 50% off and 85% right in sign). Trends between faces are barely tested. No measured case had a halogen, a precursor or a large ligand, or was on Mo or a compound."], "this_network": {"fragments": 126, "steps": {"with a saddle": 235, "with no saddle on their lowest proposed path": 2, "with an estimated top": 9}, "layers": 17}, "how_steps_are_given": "Each functional's list is the reaction energy and the barrier (electronic, in eV), and log10 of the rate constant per second at 200, 300 and 400 °C. All are for the bare face, and count from reactants that lie apart, so crowding changes them. A rate is the constant times each reactant's coverage, and a landing's is for one site at its dose's pressure. The bonds and the prefactor are rev-vdW-DF2's, and the prefactor goes with the electronic barrier at 300 °C. The lists of fastest steps rank only scissions, chosen transfers and desorption, and not additions or most other reverse steps, which may be faster.", "cycle": {"simulation": "rev-vdW-DF2's at 400 °C", "outcome": "no growth of Mo, with solid C favoured", "route": "A closed route for one unit of film, which doesn't run at any useful rate. It's pieced together from the commonest steps in any of that simulation's cycles, with a preference for taking up a co-reactant and for ordinary by-products.", "net": {"reaction": "MoO2(acac)2(g) + 1/3 (CH3)2NNH2(g) → Mo(s) + 1/3 CH3NCH2(g) + 11/3 CH3CHO(g) + 1/3 HCN(g) + 7/3 CO(g)", "electronic energy, and free energy at 200, 300 and 400 °C with each gas at 1 bar, in eV": {"rev-vdW-DF2": [6.47, 1.69, 0.79, -0.09], "r²SCAN+rVV10": [7.03, 2.25, 1.35, 0.47], "optB88-vdW": [6.55, 1.77, 0.88, 0.0], "RPBE": [4.86, 0.08, -0.81, -1.69]}, "agreement": "The functionals disagree on the sign at 300 °C, where they differ by up to 2.16 eV, or 226% of its mean size.", "by_other_methods": {"about": "Enthalpy at 298 K, partly from measurement. The gases and the solid's free atoms are in each method, in Gaussians, with rev-vdW-DF2's vibrations. The atoms condense by their elements' measured enthalpies of sublimation (CRC Handbook, 2000), and a compound forms from its elements in rev-vdW-DF2. It has no spin–orbit coupling, whose lowering of a heavy atom would put deposition further downhill. No rate or simulation uses it. Against the tabulated enthalpies of 12 reductions of gaseous halides and oxides by H₂, the mean absolute error was 0.46 eV (20% of the mean size) in ωB97M-V, 0.55 (23%) in ωB97M(2) and 0.35 (15%) in CCSD(T). So ωB97M-V missed our pass mark (0.5 eV and 15%). On the 26 reactions by which the slabs' methods were checked, the mean absolute error was 0.72 eV (21% of the mean size) in ωB97M-V, 0.85 (25%) in ωB97M(2) and 0.32 (9.4%) in CCSD(T). On the 3 that burn ligands, the mean absolute error was 1.68 eV (2.7% of the mean size) in ωB97M-V, 1.68 (2.7%) in ωB97M(2) and 0.32 (2.1%) in CCSD(T) (on the 1 that gave a value). No scored case had Rh or Ir.", "enthalpy_at_25_°C_eV": {"CCSD(T)": 3.95, "ωB97M-V": 3.61, "ωB97M(2)": 4.48}}}, "doses": [{"dose": "MoO2(acac)2", "sum": "MoO2(acac)2(g) + 2/3 H* → Mo(s) + 11/3 CH3CHO(g) + 4/3 C2* + 7/3 O*", "steps": [{"step": "MoO2(acac)2(g) → MoO2(acac)2*", "rev-vdW-DF2": [-6.0, 0.0, 3.7, 3.6, 3.6], "r²SCAN+rVV10": [-6.67, 0.0, 3.7, 3.6, 3.6], "optB88-vdW": [-5.95, 0.0, 3.7, 3.6, 3.6], "RPBE": [-2.74, 0.0, 3.7, 3.6, 3.6]}, {"step": "MoO2(acac)2* → MoO2(acac)* + acac*", "rev-vdW-DF2": [0.04, 12.0, 12.1, 12.2], "r²SCAN+rVV10": [-1.7, 0.09, 11.5, 11.7, 11.8], "optB88-vdW": [-1.32, 0.04, 12.1, 12.2, 12.3], "RPBE": [-0.49, 0.23, 10.1, 10.5, 10.8], "bonds_at_the_saddle": "Mo–O 2.63 Å", "log10_prefactor": 12.5}, {"step": "MoO2(acac)* → MoO(acac)* + O*", "rev-vdW-DF2": [-0.91, 0.22, 10.4, 10.9, 11.3], "r²SCAN+rVV10": [-0.95, 0.3, 9.6, 10.2, 10.7], "optB88-vdW": [-1.0, 0.12, 11.5, 11.8, 12.0], "RPBE": [-1.32, 0.0, 13.0, 13.1, 13.1], "bonds_at_the_saddle": "Mo–O 2.63 Å", "log10_prefactor": 12.9}, {"step": "MoO(acac)* → MoO* + acac*", "rev-vdW-DF2": [0.57, 0.98, 2.5, 4.3, 5.6], "r²SCAN+rVV10": [0.58, 1.04, 1.8, 3.7, 5.1], "optB88-vdW": [0.51, 0.91, 3.1, 4.8, 6.0], "RPBE": [0.62, 1.09, 1.2, 3.3, 4.7], "bonds_at_the_saddle": "Mo–O 2.86 Å", "log10_prefactor": 12.9}, {"step": "MoO* → Mo(s) + O*, as at a kink, with no saddle by assumption", "reaction_energy_eV": {"rev-vdW-DF2": -1.58, "r²SCAN+rVV10": -1.63, "optB88-vdW": -1.51, "RPBE": -1.52}}, {"step": "acac* → CH3C(CH)O* + CH3CO*", "times": "11/3", "rev-vdW-DF2": [-0.4, 0.47, 8.3, 9.2, 9.8], "r²SCAN+rVV10": [-0.48, 0.45, 8.5, 9.3, 9.8], "optB88-vdW": [-0.31, 0.49, 8.1, 9.0, 9.6], "RPBE": [-0.47, 0.41, 8.9, 9.7, 10.2], "bonds_at_the_saddle": "C–C 1.96 Å", "log10_prefactor": 13.3}, {"step": "CH3C(CH)O* → CH3CCH* + O*", "times": "11/3", "rev-vdW-DF2": [-2.28, 0.11, 12.0, 12.1, 12.3], "r²SCAN+rVV10": [-2.43, 0.1, 12.1, 12.3, 12.4], "optB88-vdW": [-2.29, 0.11, 12.0, 12.2, 12.3], "RPBE": [-2.24, 0.18, 11.2, 11.5, 11.7], "bonds_at_the_saddle": "C–O 1.62 Å", "log10_prefactor": 13.1}, {"step": "CH3CCH* → CH2CCH* + H*", "times": "11/3", "rev-vdW-DF2": [0.11, 0.67, 7.2, 8.2, 8.9], "r²SCAN+rVV10": [0.1, 0.7, 6.8, 7.9, 8.6], "optB88-vdW": [0.16, 0.74, 6.4, 7.5, 8.3], "RPBE": [0.22, 0.77, 6.0, 7.2, 8.1], "bonds_at_the_saddle": "C–H 1.64 Å", "log10_prefactor": 14.1}, {"step": "CH2CCH* → CHCCH* + H*", "times": "11/3", "rev-vdW-DF2": [-0.33, 0.69, 7.1, 8.1, 8.8], "r²SCAN+rVV10": [-0.42, 0.66, 7.4, 8.4, 9.1], "optB88-vdW": [-0.25, 0.81, 5.9, 7.1, 8.0], "RPBE": [-0.17, 0.85, 5.4, 6.7, 7.6], "bonds_at_the_saddle": "C–H 1.44 Å", "log10_prefactor": 14.2}, {"step": "CHCCH* → CHC* + CH*", "times": "11/3", "rev-vdW-DF2": [-0.78, 0.51, 7.9, 8.9, 9.5], "r²SCAN+rVV10": [-0.92, 0.51, 8.0, 8.9, 9.6], "optB88-vdW": [-0.83, 0.51, 8.0, 9.0, 9.6], "RPBE": [-0.83, 0.5, 8.1, 9.0, 9.6], "bonds_at_the_saddle": "C–C 1.96 Å", "log10_prefactor": 13.4}, {"step": "CHC* → C2* + H*", "times": "11/3", "rev-vdW-DF2": [-0.15, 1.0, 3.8, 5.5, 6.6], "r²SCAN+rVV10": [-0.21, 1.02, 3.6, 5.3, 6.5], "optB88-vdW": [-0.14, 1.05, 3.3, 5.1, 6.3], "RPBE": [-0.1, 1.05, 3.3, 5.0, 6.3], "bonds_at_the_saddle": "C–H 1.39 Å", "log10_prefactor": 14.3}, {"step": "CH* → C* + H*", "times": "2", "rev-vdW-DF2": [-0.01, 1.11, 2.3, 4.2, 5.5], "r²SCAN+rVV10": [-0.03, 1.18, 1.5, 3.5, 4.9], "optB88-vdW": [0.04, 1.17, 1.6, 3.6, 5.0], "RPBE": [0.16, 1.24, 0.9, 3.0, 4.5], "bonds_at_the_saddle": "C–H 1.53 Å", "log10_prefactor": 13.9}, {"step": "CH3CO* + H* → CH3CHO*", "times": "11/3", "rev-vdW-DF2": [0.57, 0.86, 3.8, 5.5, 6.6], "r²SCAN+rVV10": [0.6, 0.92, 3.3, 5.0, 6.2], "optB88-vdW": [0.55, 0.87, 3.8, 5.4, 6.6], "RPBE": [0.52, 0.82, 4.2, 5.8, 6.9], "bonds_at_the_saddle": "C–H 1.57 Å", "log10_prefactor": 13.1}, {"step": "CH3CHO* → CH3CHO(g)", "times": "11/3", "rev-vdW-DF2": [2.13, 2.13, -4.5, -0.7, 2.0], "r²SCAN+rVV10": [2.4, 2.4, -7.4, -3.1, 0.0], "optB88-vdW": [2.1, 2.1, -4.2, -0.4, 2.3], "RPBE": [1.13, 1.13, 6.1, 8.1, 9.5], "log10_prefactor": 18.1}, {"step": "2 C* → C2*", "rev-vdW-DF2": [-0.13, 1.65, -4.3, -1.3, 0.9], "r²SCAN+rVV10": [-0.1, 1.72, -5.0, -1.9, 0.4], "optB88-vdW": [-0.21, -3.5, -0.6, 1.4], "RPBE": [-0.35, 1.39, -1.5, 1.1, 2.8], "bonds_at_the_saddle": "C–C 2.06 Å", "log10_prefactor": 13.2}, {"step": "C2* + O* → CCO*", "times": "10/3", "rev-vdW-DF2": [2.17, 2.7, -15.2, -10.2, -6.7], "r²SCAN+rVV10": [2.36, 2.87, -17.0, -11.7, -8.0], "optB88-vdW": [2.22, 2.74, -15.7, -10.6, -7.0], "RPBE": [1.98, 2.7, -15.2, -10.2, -6.7], "bonds_at_the_saddle": "C–O 1.58 Å", "log10_prefactor": 13.5}, {"step": "CCO* + CH* → CHC(C)O*", "times": "5/3", "rev-vdW-DF2": [0.78, 1.3, -1.6, 0.8, 2.5], "r²SCAN+rVV10": [0.86, 1.37, -2.3, 0.3, 2.1], "optB88-vdW": [0.8, 1.32, -1.7, 0.7, 2.4], "RPBE": [0.98, 1.48, -3.5, -0.7, 1.2], "bonds_at_the_saddle": "C–C 1.98 Å", "log10_prefactor": 12.3}, {"step": "CHC(C)O* + H* → CH2C(C)O*", "times": "5/3", "rev-vdW-DF2": [-0.09, 0.91, 3.2, 4.9, 6.2], "r²SCAN+rVV10": [-0.02, 1.02, 2.0, 3.9, 5.3], "optB88-vdW": [-0.2, 0.91, 3.2, 5.0, 6.2], "RPBE": [-0.22, 0.92, 3.1, 4.9, 6.1], "bonds_at_the_saddle": "C–H 1.67 Å", "log10_prefactor": 13.0}, {"step": "CH2C(C)O* + CCO* → CH2C(O)CC(C)O*", "times": "5/3", "rev-vdW-DF2": [0.4, 1.05, 1.8, 3.8, 5.2], "r²SCAN+rVV10": [0.35, 1.18, 0.4, 2.6, 4.2], "optB88-vdW": [0.44, 1.03, 2.0, 4.0, 5.3], "RPBE": [0.71, 1.01, 2.2, 4.1, 5.5], "bonds_at_the_saddle": "C–C 1.93 Å", "log10_prefactor": 13.0}, {"step": "CH2C(O)CC(C)O* + H* → CH2C(O)CC(CH)O*", "times": "5/3", "rev-vdW-DF2": [0.36, 0.5, 2.7, 4.2], "r²SCAN+rVV10": [0.43, 1.29, -0.8, 1.6, 3.3], "optB88-vdW": [0.36, 1.18, 0.3, 2.5, 4.1], "RPBE": [0.34, 1.15, 0.7, 2.8, 4.3], "bonds_at_the_saddle": "C–H 1.52 Å", "log10_prefactor": 12.9}, {"step": "CH2C(O)CC(CH)O* + H* → CH3C(O)CC(CH)O*", "times": "5/3", "rev-vdW-DF2": [-0.01, 0.86, 3.8, 5.4, 6.5], "r²SCAN+rVV10": [0.07, 0.98, 2.5, 4.4, 5.7], "optB88-vdW": [-0.07, 0.89, 3.5, 5.2, 6.4], "RPBE": [-0.18, 0.82, 4.2, 5.7, 6.8], "bonds_at_the_saddle": "C–H 1.51 Å", "log10_prefactor": 13.0}, {"step": "CH3C(O)CC(CH)O* + H* → CH3C(O)CC(CH2)O*", "times": "5/3", "rev-vdW-DF2": [0.21, 1.05, 1.7, 3.7, 5.1], "r²SCAN+rVV10": [0.36, 1.2, 0.1, 2.4, 4.0], "optB88-vdW": [0.07, 1.06, 1.7, 3.7, 5.1], "RPBE": [0.0, 1.0, 2.3, 4.2, 5.6], "bonds_at_the_saddle": "C–H 1.62 Å", "log10_prefactor": 13.0}, {"step": "CH3C(O)CC(CH2)O* + H* → CH3C(O)CC(CH3)O*", "times": "5/3", "rev-vdW-DF2": [0.85, 3.9, 5.5, 6.7], "r²SCAN+rVV10": [0.31, 0.93, 3.1, 4.8, 6.1], "optB88-vdW": [0.15, 0.88, 3.6, 5.2, 6.4], "RPBE": [-0.01, 0.84, 4.1, 5.6, 6.8], "bonds_at_the_saddle": "C–H 1.45 Å", "log10_prefactor": 13.0}, {"step": "CH3C(O)CC(CH3)O* + H* → acac*", "times": "5/3", "rev-vdW-DF2": [0.52, 1.01, 2.0, 3.8, 5.2], "r²SCAN+rVV10": [0.54, 0.95, 2.5, 4.3, 5.6], "optB88-vdW": [0.47, 1.07, 1.3, 3.3, 4.7], "RPBE": [0.58, 0.4, 2.5, 4.0], "bonds_at_the_saddle": "C–H 1.56 Å", "log10_prefactor": 12.7}]}, {"dose": "(CH3)2NNH2", "sum": "1/3 (CH3)2NNH2(g) + 4/3 C2* + 7/3 O* → 1/3 CH3NCH2(g) + 1/3 HCN(g) + 7/3 CO(g) + 2/3 H*", "steps": [{"step": "(CH3)2NNH2(g) → (CH3)2NNH2*", "times": "1/3", "rev-vdW-DF2": [-1.78, 0.0, 5.0, 5.0, 4.9], "r²SCAN+rVV10": [-1.97, 0.0, 5.0, 5.0, 4.9], "optB88-vdW": [-1.8, 0.0, 5.0, 5.0, 4.9], "RPBE": [-0.61, 0.0, 5.0, 4.8, 4.2]}, {"step": "(CH3)2NNH2* → N(CH3)2* + NH2*", "times": "1/3", "rev-vdW-DF2": [-2.32, 0.34, 10.8, 11.3, 11.7], "r²SCAN+rVV10": [-2.42, 0.45, 9.6, 10.3, 10.8], "optB88-vdW": [-2.35, 0.29, 11.3, 11.7, 12.0], "RPBE": [-2.22, 0.32, 10.9, 11.4, 11.8], "bonds_at_the_saddle": "N–N 1.84 Å", "log10_prefactor": 14.3}, {"step": "N(CH3)2* → CH3NCH2* + H*", "times": "1/3", "rev-vdW-DF2": [-0.8, 0.67, 7.1, 8.1, 8.8], "r²SCAN+rVV10": [-0.91, 0.65, 7.3, 8.3, 8.9], "optB88-vdW": [-0.7, 0.78, 5.9, 7.1, 8.0], "RPBE": [-0.68, 0.76, 6.1, 7.3, 8.1], "bonds_at_the_saddle": "C–H 1.40 Å", "log10_prefactor": 14.0}, {"step": "CH3NCH2* → CH3NCH2(g)", "times": "1/3", "rev-vdW-DF2": [2.67, 2.67, -10.3, -5.4, -2.0], "r²SCAN+rVV10": [2.92, 2.92, -13.1, -7.7, -4.0], "optB88-vdW": [2.59, 2.59, -9.5, -4.8, -1.5], "RPBE": [1.6, 1.6, 1.0, 3.9, 5.9], "log10_prefactor": 18.0}, {"step": "C2* → 2 C*", "times": "4/3", "rev-vdW-DF2": [0.13, 1.78, -5.2, -2.0, 0.3], "r²SCAN+rVV10": [0.1, 1.82, -5.6, -2.3, 0.1], "optB88-vdW": [0.21, 1.78, -5.1, -1.9, 0.4], "RPBE": [0.35, 1.74, -4.7, -1.5, 0.7], "bonds_at_the_saddle": "C–C 2.06 Å", "log10_prefactor": 13.7}, {"step": "NH2* → NH* + H*", "times": "1/3", "rev-vdW-DF2": [-0.92, 0.52, 9.3, 10.0, 10.5], "r²SCAN+rVV10": [-1.03, 0.5, 9.5, 10.1, 10.6], "optB88-vdW": [-0.89, 8.5, 9.3, 9.9], "RPBE": [-0.81, 0.62, 8.2, 9.1, 9.7], "bonds_at_the_saddle": "N–H 1.27 Å", "log10_prefactor": 14.5}, {"step": "NH* → H* + N*", "times": "1/3", "rev-vdW-DF2": [-0.2, 2.6, 4.5, 5.9], "r²SCAN+rVV10": [-0.25, 1.21, 2.1, 4.1, 5.5], "optB88-vdW": [-0.2, 1.22, 2.0, 4.0, 5.4], "RPBE": [-0.2, 1.19, 2.4, 4.3, 5.7], "bonds_at_the_saddle": "N–H 1.30 Å", "log10_prefactor": 14.8}, {"step": "C* + N* → CN*", "times": "1/3", "rev-vdW-DF2": [0.51, 1.96, -7.7, -4.1, -1.5], "r²SCAN+rVV10": [0.58, 2.09, -9.1, -5.2, -2.5], "optB88-vdW": [0.52, 1.95, -7.5, -4.0, -1.4], "RPBE": [0.43, 1.84, -6.4, -3.0, -0.6], "bonds_at_the_saddle": "C–N 1.88 Å", "log10_prefactor": 13.2}, {"step": "CN* + H* → HCN*", "times": "1/3", "rev-vdW-DF2": [0.12, 1.24, 0.5, 2.8, 4.4], "r²SCAN+rVV10": [0.18, 1.32, -0.4, 2.1, 3.8], "optB88-vdW": [0.11, 1.25, 0.4, 2.7, 4.3], "RPBE": [0.08, 1.24, 0.5, 2.8, 4.4], "bonds_at_the_saddle": "C–H 1.65 Å", "log10_prefactor": 13.7}, {"step": "HCN* → HCN(g)", "times": "1/3", "rev-vdW-DF2": [3.36, 3.36, -18.3, -12.1, -7.8], "r²SCAN+rVV10": [3.65, 3.65, -21.4, -14.7, -10.0], "optB88-vdW": [3.23, 3.23, -16.9, -11.0, -6.8], "RPBE": [2.58, 2.58, -9.9, -5.2, -1.9], "log10_prefactor": 17.4}, {"step": "C* + O* → CO*", "times": "7/3", "rev-vdW-DF2": [1.73, 2.56, -13.8, -9.0, -5.7], "r²SCAN+rVV10": [1.88, 2.79, -16.1, -11.0, -7.4], "optB88-vdW": [1.71, 2.54, -13.5, -8.8, -5.5], "RPBE": [1.4, 2.42, -12.3, -7.8, -4.7], "bonds_at_the_saddle": "C–O 1.88 Å", "log10_prefactor": 13.5}, {"step": "CO* → CO(g)", "times": "7/3", "rev-vdW-DF2": [1.97, 1.97, -4.7, -1.1, 1.4], "r²SCAN+rVV10": [2.17, 2.17, -6.7, -2.8, -0.1], "optB88-vdW": [1.91, 1.91, -4.0, -0.5, 1.8], "RPBE": [1.45, 1.45, 0.9, 3.5, 5.3], "log10_prefactor": 16.2}]}]}, "competing_reactions": {"fastest_steps_of_each_reactant_and_ligand": {"MoO2(acac)2*": [{"step": "MoO2(acac)2* → MoO2(acac)* + acac*", "values": "as above"}, {"step": "MoO2(acac)2* → MoO(acac)2* + O*", "rev-vdW-DF2": [10.6, 10.9, 11.2], "r²SCAN+rVV10": [-1.76, 0.24, 10.1, 10.5, 10.8], "optB88-vdW": [-1.47, 0.2, 10.5, 10.8, 11.1], "RPBE": [-0.64, 0.46, 7.7, 8.5, 9.1], "bonds_at_the_saddle": "Mo–O 2.32 Å", "log10_prefactor": 12.6}, {"step": "MoO2(acac)2* → MoO2(CH3C(O)CC(CH3)O)(acac)* + H*", "rev-vdW-DF2": [7.8, 8.7, 9.3], "r²SCAN+rVV10": [-1.36, 0.68, 6.9, 7.9, 8.6], "optB88-vdW": [-0.97, 0.68, 6.9, 7.9, 8.7], "RPBE": [0.07, 0.7, 6.6, 7.7, 8.5], "bonds_at_the_saddle": "C–H 1.57 Å", "log10_prefactor": 13.9}, {"step": "MoO2(acac)2* → MoO2(acac)2(g)", "rev-vdW-DF2": [6.0, 6.0, -42.7, -31.5, -23.7], "r²SCAN+rVV10": [6.67, 6.67, -49.8, -37.4, -28.7], "optB88-vdW": [5.95, 5.95, -42.2, -31.1, -23.3], "RPBE": [2.74, 2.74, -8.0, -2.9, 0.7], "log10_prefactor": 21.3}], "(CH3)2NNH2*": [{"step": "(CH3)2NNH2* → N(CH3)2* + NH2*", "values": "as above"}, {"step": "(CH3)2NNH2* → CH3N(CH2)NH2* + H*", "rev-vdW-DF2": [-0.79, 0.5, 8.8, 9.4, 9.9], "r²SCAN+rVV10": [-0.89, 0.52, 8.5, 9.3, 9.8], "optB88-vdW": [-0.68, 0.58, 7.9, 8.7, 9.3], "RPBE": [-0.56, 0.63, 7.3, 8.2, 8.9], "bonds_at_the_saddle": "C–H 1.43 Å", "log10_prefactor": 13.8}, {"step": "(CH3)2NNH2* → (CH3)2NNH2(g)", "rev-vdW-DF2": [1.78, 1.78, -0.2, 3.0, 5.1], "r²SCAN+rVV10": [1.97, 1.97, -2.2, 1.3, 3.7], "optB88-vdW": [1.8, 1.8, -0.4, 2.7, 4.9], "RPBE": [0.61, 0.61, 12.3, 13.1, 13.1], "log10_prefactor": 18.6}], "acac*": [{"step": "acac* → CH3CCHC(CH3)O* + O*", "rev-vdW-DF2": [-1.75, 0.35, 10.2, 10.7, 11.1], "r²SCAN+rVV10": [-1.87, 0.32, 10.5, 11.0, 11.3], "optB88-vdW": [-1.69, 0.42, 9.4, 10.1, 10.6], "RPBE": [0.46, 9.0, 9.7, 10.2], "bonds_at_the_saddle": "C–O 1.85 Å", "log10_prefactor": 13.8}, {"step": "acac* → CH3C(O)CC(CH3)O* + H*", "rev-vdW-DF2": [-0.52, 0.48, 9.3, 10.0, 10.5], "r²SCAN+rVV10": [-0.54, 0.42, 10.0, 10.6, 11.0], "optB88-vdW": [-0.47, 0.6, 8.1, 9.0, 9.6], "RPBE": [-0.58, 0.58, 8.3, 9.2, 9.8], "bonds_at_the_saddle": "C–H 1.56 Å", "log10_prefactor": 14.3}, {"step": "acac* → CH3C(CH)O* + CH3CO*", "values": "as above"}]}, "the_precursor_alone": {"about": "One dose and purge of the precursor on the clean face at 400 °C, in rev-vdW-DF2's simulation.", "gases_given_off_less_taken_up_per_nm2": {"H2(g)": 6.5, "MoO2(acac)2(g)": -0.93, "CO(g)": 0.32}, "left_on_each_nm2": {"O*": 5.2, "C2*": 4.1, "C*": 0.69}, "one_of_its_routes": "MoO2(acac)2(g) → Mo(s) + 7 H2(g) + 5 C2* + 6 O*", "steps": [{"step": "MoO2(acac)2(g) → MoO2(acac)2*", "values": "as above"}, {"step": "MoO2(acac)2* → MoO2(acac)* + acac*", "values": "as above"}, {"step": "MoO2(acac)* → MoO(acac)* + O*", "values": "as above"}, {"step": "MoO(acac)* → MoO* + acac*", "values": "as above"}, {"step": "acac* → CH3C(O)CC(CH3)O* + H*", "times": "2", "values": "as above"}, {"step": "CH3C(O)CC(CH3)O* → CH3CCC(CH3)O* + O*", "times": "2", "rev-vdW-DF2": [-1.7, 0.3, 9.8, 10.3, 10.7], "r²SCAN+rVV10": [-1.89, 0.22, 10.7, 11.1, 11.3], "optB88-vdW": [0.32, 9.7, 10.2, 10.6], "RPBE": [-1.64, 0.47, 8.0, 8.9, 9.4], "bonds_at_the_saddle": "C–O 1.88 Å", "log10_prefactor": 13.0}, {"step": "CH3CCC(CH3)O* → CH3CCCCH3* + O*", "times": "2", "rev-vdW-DF2": [-1.42, 0.23, 10.9, 11.2, 11.5], "r²SCAN+rVV10": [-1.5, 0.27, 10.5, 11.0, 11.3], "optB88-vdW": [-1.4, 0.22, 11.0, 11.3, 11.6], "RPBE": [-1.36, 0.24, 10.8, 11.2, 11.5], "bonds_at_the_saddle": "C–O 1.80 Å", "log10_prefactor": 13.3}, {"step": "CH3CCCCH3* → CH3CCCCH2* + H*", "times": "2", "rev-vdW-DF2": [-0.1, 0.6, 7.8, 8.7, 9.3], "r²SCAN+rVV10": [-0.15, 0.62, 7.5, 8.5, 9.1], "optB88-vdW": [-0.08, 0.67, 7.0, 8.0, 8.8], "RPBE": [-0.01, 0.68, 6.9, 8.0, 8.7], "bonds_at_the_saddle": "C–H 1.60 Å", "log10_prefactor": 13.9}, {"step": "CH3CCCCH2* → CH3CCCCH* + H*", "times": "2", "rev-vdW-DF2": [-0.72, 0.41, 9.8, 10.4, 10.7], "r²SCAN+rVV10": [-0.86, 0.34, 10.6, 11.0, 11.2], "optB88-vdW": [-0.63, 0.53, 8.5, 9.3, 9.8], "RPBE": [-0.56, 0.56, 8.2, 9.0, 9.6], "bonds_at_the_saddle": "C–H 1.46 Å", "log10_prefactor": 13.9}, {"step": "CH3CCCCH* → CH2CCCCH* + H*", "times": "2", "rev-vdW-DF2": [0.05, 0.62, 7.6, 8.5, 9.2], "r²SCAN+rVV10": [0.02, 0.64, 7.3, 8.3, 9.0], "optB88-vdW": [0.07, 0.69, 6.9, 7.9, 8.7], "RPBE": [0.15, 0.73, 6.5, 7.6, 8.4], "bonds_at_the_saddle": "C–H 1.58 Å", "log10_prefactor": 14.0}, {"step": "CH2CCCCH* → CHCCCCH* + H*", "times": "2", "rev-vdW-DF2": [-0.5, 0.52, 8.6, 9.3, 9.8], "r²SCAN+rVV10": [-0.64, 0.45, 9.3, 9.9, 10.3], "optB88-vdW": [-0.39, 0.67, 7.0, 8.0, 8.7], "RPBE": [-0.34, 0.69, 6.8, 7.8, 8.5], "bonds_at_the_saddle": "C–H 1.46 Å", "log10_prefactor": 13.8}, {"step": "CHCCCCH* → CHCCC* + CH*", "times": "2", "rev-vdW-DF2": [-0.7, 0.53, 8.0, 9.0, 9.6], "r²SCAN+rVV10": [-0.81, 0.53, 8.1, 9.0, 9.7], "optB88-vdW": [-0.76, 0.51, 8.2, 9.1, 9.7], "RPBE": [-0.75, 0.52, 8.1, 9.0, 9.7], "bonds_at_the_saddle": "C–C 1.97 Å", "log10_prefactor": 13.6}, {"step": "CHCCC* → CHC* + C2*", "times": "2", "rev-vdW-DF2": [-0.93, 0.56, 7.3, 8.3, 9.0], "r²SCAN+rVV10": [-1.02, 0.61, 6.8, 7.9, 8.7], "optB88-vdW": [-0.99, 0.56, 7.4, 8.4, 9.1], "RPBE": [-0.98, 0.57, 7.2, 8.2, 9.0], "bonds_at_the_saddle": "C–C 1.91 Å", "log10_prefactor": 13.3}, {"step": "CHC* → C2* + H*", "times": "2", "values": "as above"}, {"step": "MoO* → Mo(s) + O*, as at a kink, with no saddle by assumption", "values": "as above"}, {"step": "CH* → C* + H*", "times": "2", "values": "as above"}, {"step": "2 C* → C2*", "values": "as above"}, {"step": "2 H* → H2*, with no saddle by assumption", "times": "7", "note": "Many starts of H2* fell apart as they relaxed on the learned potential PET-MAD, so the simulation lets it split and rejoin with no saddle, beside any path that has one. DFT didn't test that.", "reaction_energy_eV": {"rev-vdW-DF2": 1.01, "r²SCAN+rVV10": 1.13, "optB88-vdW": 0.99, "RPBE": 0.95}}, {"step": "H2* → H2(g)", "times": "7", "rev-vdW-DF2": [0.4, 0.4, 10.5, 11.1, 11.6], "r²SCAN+rVV10": [0.49, 0.49, 9.5, 10.3, 10.9], "optB88-vdW": [0.35, 0.35, 11.0, 11.6, 11.9], "RPBE": [0.21, 0.21, 12.6, 12.8, 13.0], "log10_prefactor": 14.7}]}, "by_thermodynamics": {"about": "Each reactant's most favourable overall reaction by itself or with the film, whatever its rate, among the calculated solids and this network's gases, by rev-vdW-DF2's free energy at 300 °C.", "MoO2(acac)2": {"reaction": "22 Mo(s) + MoO2(acac)2(g) → 10 Mo2C(s) + 3 MoO2(s) + 7 H2(g)", "electronic energy, and free energy at 200, 300 and 400 °C with each gas at 1 bar, in eV": {"rev-vdW-DF2": [-9.83, -14.19, -14.71, -15.26], "r²SCAN+rVV10": [-9.15, -13.51, -14.02, -14.58], "optB88-vdW": [-9.86, -14.22, -14.74, -15.29], "RPBE": [-4.79, -9.15, -9.66, -10.22]}, "agreement": "The functionals agree on the sign at 300 °C, where they differ by up to 5.08 eV, or 38% of its mean size."}, "(CH3)2NNH2": {"reaction": "8 Mo(s) + (CH3)2NNH2(g) → 2 Mo2C(s) + 2 Mo2N(s) + 4 H2(g)", "electronic energy, and free energy at 200, 300 and 400 °C with each gas at 1 bar, in eV": {"rev-vdW-DF2": [-3.04, -5.58, -5.91, -6.26], "r²SCAN+rVV10": [-2.55, -5.09, -5.43, -5.77], "optB88-vdW": [-3.06, -5.6, -5.93, -6.28], "RPBE": [-1.41, -3.95, -4.28, -4.63]}, "agreement": "The functionals agree on the sign at 300 °C, where they differ by up to 1.65 eV, or 31% of its mean size."}}, "decomposition_in_the_gas": {"method": "Single points in Gaussian bases in our DFT code, on PBE0-D3(BJ) structures, for the single steps that a search with the learned potential OrbMol-v2 found likeliest. Saddles have transition-state theory's rates, and bonds that break without one a ceiling, from rejoining at every collision. The rates are for 10 Pa of the vapour in 100 Pa of N2, and are forward ones alone, so less is lost where the products rejoin. Surfaces, chains and routes of several steps aren't counted, and can be far faster. Against 5 measured rates of silanes' and aluminium alkyls' eliminations at high pressure, the rates were off by a mean factor of 18.1 in ωB97M-V, 19.8 in PBE0-D3(BJ) and 86.0 in r²SCAN-D4. As free-energy barriers, in ωB97M-V, 8 differences between them of over 0.2 eV (0.68 on average) were 29% off, and 100% had the right sign. So ωB97M-V missed our pass mark (tenfold, with differences under 50% off and 85% right in sign). No transition metal's rate was checked, nor the slowing at low pressure. These rates aren't in the simulation.", "MoO2(acac)2": {"fastest_at_400_°C": "MoO2(acac)2 → MoO2(CH3C(O)CHC(CH2)O) + Hacac", "log10 of the calculated channels' forward rate per second at 200, 300 and 400 °C": {"ωB97M-V": [-7.6, -4.1, -1.4], "PBE0-D3(BJ)": [-6.2, -2.9, -0.6], "r²SCAN-D4": [-5.9, -2.7, -0.4], "ωB97M(2)": [-8.1, -4.5, -2.0], "CCSD(T)": [-8.0, -4.4, -1.9]}}, "(CH3)2NNH2": {"fastest_at_400_°C": "(CH3)2NNH2 → N(CH3)2 + NH2", "log10 of a ceiling on the calculated channels' forward rate per second at 200, 300 and 400 °C": {"ωB97M-V": [-9.6, -4.9, -1.7], "PBE0-D3(BJ)": [-8.5, -4.0, -1.1], "r²SCAN-D4": [-6.3, -2.5, 0.1], "ωB97M(2)": [-10.2, -5.3, -2.0], "CCSD(T)": [-9.4, -4.7, -1.6]}}}}, "simulated_growth": {"about": "Simulated every 25 °C. Growth is the metal's atoms a nm² in the last cycle, and counts from 0.15. It's unlimited, as in chemical vapour deposition, if it's over 30 or if a dose of the precursor by itself still deposits over a quarter as much after 200 to 1,900 s of it, on the shared steps, which lack any traps or routes that this cycle's add. That deposit may then still be changing, by tenfold or more. What one reactant deposits otherwise is named at about that share, and etching is a net loss of the metal. Such rates assume an endless supply of gas. Self-limited growth needn't be saturated, since the cycle may clear the residues that stop a reactant by itself. A window is where growth is self-limited, the metal's share of the deposit is within 9 at.% of the film's, the precursor doesn't go on depositing with its residues, and no foreign solid is named. One is named only if it's favoured at the end of every dose (in unlimited growth, of the precursor's), among the elements and the incomplete set of compounds, nearly all binary, that were calculated. The face also has to hold over one atom a nm² of each of its foreign elements, even if only in whole ligands, so a solid may be favoured within a window too. Of several, the one that gains most for each of its atoms is named, though another may be more stable. All four functionals put every checked deposition from a halide, a carbonyl or RuO4 too far uphill, by about half of its enthalpy's mean size, so a lack of growth, or etching, may be false even where they agree.", "doubt": "The precursor's carbon has no sink in the model's main runs, so any that stays shuts the face, and limits the growth by assumption. A lack of deposition by the precursor alone, or a window's upper end, is therefore no sign that it's stable. In the other limit, if its carbon can also become graphite with no barrier, which may be too easy, the precursor alone first goes on depositing at 625 °C in rev-vdW-DF2. Only bare C atoms and chains become graphite, so any other fragments can jam the face, and delay that by over 100 K.", "rev-vdW-DF2": {"outcomes": {"50 to 650 °C": "no growth of Mo, with solid C favoured"}, "°C": [100, 150, 200, 250, 300, 350, 400], "Mo in a cycle": [0, 0, 0, 0, 0, 0, 0], "Mo from the precursor alone, with no sink for its carbon": [0, 0, 0, 0, 0, 0, 0], "Mo from the precursor alone, if its residues can form solids, and its carbon graphite, with no barrier": [0, 0, 0.011, 0, 0, 0, 0], "C left in broken ligands by its first dose": [5.0, 6.1, 9.4, 9.3, 9.2, 9.0, 9.0], "at_400_°C_where_the_cycles_give_no_growth": {"left_on_each_nm2": {"N*": 8.0, "C2*": 5.7, "O*": 2.1, "C*": 0.8}, "most_limiting_step": "The face is still slowly filling with C, of which the doses remove less than they bring."}}, "r²SCAN+rVV10": {"outcomes": {"50 to 650 °C": "no growth of Mo, with solid C favoured"}, "°C": [100, 150, 200, 250, 300, 350, 400], "Mo in a cycle": [0, 0, 0, 0, 0, 0, 0], "Mo from the precursor alone, with no sink for its carbon": [0, 0, 0, 0, 0, 0, 0], "Mo from the precursor alone, if its residues can form solids, and its carbon graphite, with no barrier": [0, 0.014, 0.014, 0, 0, 0, 0], "C left in broken ligands by its first dose": [5.1, 5.8, 9.4, 9.3, 9.3, 9.1, 9.0], "at_400_°C_where_the_cycles_give_no_growth": {"left_on_each_nm2": {"C2*": 4.7, "O*": 4.6, "N*": 2.6, "C*": 0.32}}}, "optB88-vdW": {"outcomes": {"50 to 650 °C": "no growth of Mo, with solid C favoured"}, "°C": [100, 150, 200, 250, 300, 350, 400], "Mo in a cycle": [0, 0, 0, 0, 0, 0, 0], "Mo from the precursor alone, with no sink for its carbon": [0, 0, 0, 0, 0, 0, 0], "Mo from the precursor alone, if its residues can form solids, and its carbon graphite, with no barrier": [0, 0.0066, 0, 0, 0, 0], "C left in broken ligands by its first dose": [5.7, 9.7, 9.6, 9.3, 9.1, 8.8, 8.9], "at_400_°C_where_the_cycles_give_no_growth": {"left_on_each_nm2": {"N*": 8.0, "C2*": 5.4, "O*": 2.3, "C*": 0.95}, "most_limiting_step": "The face is still slowly filling with C, of which the doses remove less than they bring."}}, "RPBE": {"outcomes": {"50 to 375 °C": "no growth of Mo, with solid C favoured", "400 to 500 °C": "no growth of Mo, with solid Mo2C favoured", "525 to 650 °C": "no growth of Mo, with solid C favoured"}, "°C": [100, 150, 200, 250, 300, 350, 400], "Mo in a cycle": [0, 0, 0, 0, 0, 0, 0], "Mo from the precursor alone, with no sink for its carbon": [0, 0, 0, 0, 0, 0, 0], "Mo from the precursor alone, if its residues can form solids, and its carbon graphite, with no barrier": [0, 0, 0, 0, 0, 0, 0], "C left in broken ligands by its first dose": [5.4, 7.1, 6.7, 5.6, 4.7, 4.5, 4.4], "at_400_°C_where_the_cycles_give_no_growth": {"left_on_each_nm2": {"N*": 7.3, "C2*": 3.5, "O*": 2.0, "C*": 0.73}, "most_limiting_step": "MoO2(acac)2* → MoO2(CH3C(O)CC(CH3)O)(acac)* + H*, in the dose and purge of MoO2(acac)2. Its barrier on the bare face is 0.70 eV. Made ten times faster both ways, it raises the growth a few cycles later from 1.7e-08 to 1.1e-07, the most of 50 tried that pile up no residue. Over the last 20 of 200 more cycles the mean growth is 1.8e-06 with that haste, and 3e-07 without."}}, "rev-vdW-DF2, if every adsorbate crowds every other": {"50 °C": "no growth of Mo, with solid C favoured", "75 °C": "no growth of Mo, with solid MoC favoured", "100 to 650 °C": "no growth of Mo, with solid C favoured"}}, "one_simulated_cycle": {"about": "Cycle 100 of rev-vdW-DF2's simulation at 400 °C, on each nm². Only the largest amounts are given.", "doses": [{"dose": "MoO2(acac)2", "gases_given_off_less_taken_up": {"H2(g)": 0.014, "CO(g)": 0.01}, "left_after_its_purge": {"N*": 8.0, "C2*": 5.7, "O*": 2.1, "C*": 0.8}}, {"dose": "(CH3)2NNH2", "gases_given_off_less_taken_up": {"H2(g)": 0.041, "CO(g)": 0.016, "(CH3)2NNH2(g)": -0.01, "N2(g)": 0.0072}, "left_after_its_purge": {"N*": 8.0, "C2*": 5.7, "O*": 2.1, "C*": 0.8}}], "atoms_still_piling_up_in_each_cycle": {"C": 0.014}}, "simulated_window_up_to_400_°C": {"rev-vdW-DF2": "none", "r²SCAN+rVV10": "none", "optB88-vdW": "none", "RPBE": "none", "agreement": "No functional has one.", "rev-vdW-DF2, if every adsorbate crowds every other": "none"}}